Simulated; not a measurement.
{"formula": "C26H28CoF2N4O10", "space_group": "P-1", "property": "band gap", "method": {"name": "HSE06, without phonons or spin–orbit coupling", "program": "dft", "known_error": "In our tests on 44 magnetic insulators of 3d metals, HSE06 missed the measured gap, mostly an edge of absorption, by 0.7 eV on average, and was usually too wide."}, "notes": ["The least direct gap is taken within one spin.", "Excitations within a partly filled d shell can absorb light far below this gap.", "Coordinates of k are in the reciprocal axes of the conventional cell.", "The remaining notes are on the crystal's structure and ground state.", "r²SCAN+rVV10 can choose the wrong magnetic order, or give one to a crystal that really has none."], "caution": "The crystal's structure or ground state is in some doubt; see the notes after the results.", "structure": {"cell": {"a": 7.164, "b": 7.157, "c": 14.401, "alpha": 81.41, "beta": 77.01, "gamma": 63.77}, "sites": [["N", "2i", 0.0585, 0.9406, 0.1411], ["N", "2i", 0.4489, 0.9439, 0.6278], ["H", "2i", 0.0324, 0.3395, 0.9369], ["H", "2i", 0.1366, 0.9198, 0.4003], ["H", "2i", 0.1371, 0.5846, 0.8614], ["H", "2i", 0.1495, 0.5085, 0.5241], ["H", "2i", 0.1876, 0.2624, 0.0071], ["H", "2i", 0.2445, 0.0235, 0.8029], ["H", "2i", 0.3013, 0.6174, 0.9982], ["H", "2i", 0.3688, 0.898, 0.0972], ["H", "2i", 0.4333, 0.8826, 0.2613], ["H", "2i", 0.4034, 0.7281, 0.9077], ["H", "2i", 0.4595, 0.5336, 0.7426], ["H", "2i", 0.4699, 0.4939, 0.5741], ["H", "2i", 0.4276, 0.0746, 0.428], ["H", "2i", 0.484, 0.8634, 0.6905], ["Co", "1a", 0, 0, 0], ["C", "2i", 0.0281, 0.4462, 0.3343], ["C", "2i", 0.0393, 0.425, 0.2383], ["C", "2i", 0.0765, 0.048, 0.6907], ["C", "2i", 0.1175, 0.9235, 0.3273], ["C", "2i", 0.0982, 0.0417, 0.7848], ["C", "2i", 0.1421, 0.5644, 0.7877], ["C", "2i", 0.1507, 0.5256, 0.5973], ["C", "2i", 0.233, 0.3863, 0.1638], ["C", "2i", 0.2452, 0.9131, 0.159], ["C", "2i", 0.253, 0.0278, 0.6086], ["C", "2i", 0.2804, 0.9039, 0.2506], ["C", "2i", 0.323, 0.5367, 0.7209], ["C", "2i", 0.3272, 0.5167, 0.6259], ["O", "2i", 0.1446, 0.2113, 0.96], ["O", "2i", 0.2036, 0.4447, 0.0781], ["O", "2i", 0.2121, 0.0911, 0.5274], ["O", "2i", 0.285, 0.7498, 0.9631], ["O", "2i", 0.4124, 0.2957, 0.1867], ["F", "2i", 0.1948, 0.4467, 0.3627]], "relaxed_in": "r²SCAN+rVV10", "starting_structure": "a measured one from the Crystallography Open Database"}, "values": {"band_gap_eV": 4.28, "gap_type": "indirect, but nearly direct", "valence_top_at": "zone-boundary point k = (0, 0.5, 0)", "conduction_bottom_at": "zone-boundary point k = (0.5, 0.5, 0)", "least_direct_gap_eV": 4.3, "least_direct_gap_at": "zone-boundary point k = (0, 0.5, 0.5)"}, "ground_state": {"method": "r²SCAN+rVV10", "program": "dft", "energy_above_hull_meV_per_atom": 189, "band_gap_eV": 1.89, "magnetic_order": "ferromagnetic", "kind_of_order_is_decided_in_this_method": false}, "notes_on_the_results": {"notes": ["Both edges belong to the minority spin.", "The remaining notes are on the crystal's structure and ground state.", "Its volume ends 6% smaller than in the measured structure from which it began. The calculation leaves out thermal and zero-point expansion.", "The magnetic order is undecided, since the lowest states are too close to rank with confidence. The spins lie 7.2 Å or more apart and hardly couple, so they would be paramagnetic at all but the lowest temperatures."]}, "run_times": {"this_property": ["HSE06 single point with band energies (71 atoms, 12 k-points, bands at 6 k-points, spin-polarised): 84 s on 32 vCPUs (Intel Xeon)."]}}